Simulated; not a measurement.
{"material": "Pd₅In₃ on AlN(0001)", "family": "contacts to nitride semiconductors", "design": {"semiconductor": "AlN", "face": "(0001)", "contact": "Pd5In3"}, "name": "Pd₅In₃ on AlN(0001)", "semiconductor": "AlN", "semiconductor_face": "(0001)", "contact": "Pd5In3", "contact_structure": "relaxed from COD 1539292", "contact_space_group": "Pbam", "spin": "none, so any magnetic order is left out", "terminating_element": null, "segregated_element": null, "method": "Periodic cells of alternating semiconductor and contact, each with two interfaces and its own orientation of the contact, which takes the strain. The learned potential PET-MAD chose each cell's endings and arrangement. Our DFT code then relaxed all but the semiconductor's middle in r²SCAN (PAW, 480 eV). A barrier joins r²SCAN's Fermi level to the bulk's HSE06 band edges through the electrostatic potential in that middle, with spin–orbit coupling in the valence edge. It is the named face's, and the interface energy is the mean of that face's and the opposite one's. The interface energy is against the bulk semiconductor and the strained contact, whose strain energy is the learned potential's, at the chemical potentials given, which are in the middle of any range that is left free, and against the pure element for any added atoms. That with no reservoir has each cell at the potentials that favour it least, of those that the two crystals allow. A relaxation has settled once its forces are under 0.12 eV/Å and the next step promises under 0.03 eV, or once they are under 0.35 eV/Å and two steps have gained under 0.03 eV.", "check_against_measurements": {"summary": "This method failed its comparison with measurements on such contacts. Against published electron barriers of 13 contacts on GaN and AlN, it was 1.16 eV off (root mean square), though studies of n-type and p-type layers differ by more than that among themselves. Within one study, the difference between two contacts was 1.00 eV off, which is worse than the 0.42 eV of predicting none. AlGaN₂, BN, most compounds and interface energies are unchecked. That comparison came before the search was made to favour stoichiometric faces, and a rerun of most of its cases was still worse than predicting none. The calculated gaps of GaN and AlN are 3.15 and 5.61 eV, against a measured 3.43 (Liu et al., MRS Proceedings) and 6.02 (Physical Review B 82, 075208, 2010). So these values are this method's, and aren't known to be a real contact's.", "properties": {}}, "notes": ["with one cell, the barrier is that of the arrangement found, and another search could give a different one", "on this polar face the barrier is rough, as the potential's slope in the semiconductor's middle is followed in a straight line to the face", "every interface is clean and at 0 K; the search lets the outer 3 to 4 Å of each crystal mix, which for a reactive metal can take up most or all of the contact, as that may be only 11 Å thick", "the search is short and can miss the lowest arrangement, and the barriers have no image lowering or band bending", "the k-mesh is shifted to leave out the zone's centre, so states at a band's very edge aren't sampled; a negative barrier means that the Fermi level lies in the band, and its size is rough", "VASP supplied the band edges' small steps from the k-mesh to the true extrema, and the spin–orbit shift", "in choosing the cells, any more or less N than a stoichiometric face has was priced at whichever end of the semiconductor's range of chemical potentials favours it least", "the search could add or remove outer atoms, so the element that meets the contact needn't be the one that usually ends this face"], "electron_barrier_eV": 2.61, "hole_barrier_eV": 3.0, "hse06_band_gap_eV": 5.61, "interface_energy_J_per_m2": 2.11, "interface_energy_with_no_reservoir_J_per_m2": 2.28, "values_are": "means over the cells", "cells_without_a_result": 0, "barrier_standard_error_eV": 0.27, "barrier_standard_error_is": "from the 0.27 eV by which such a contact's cells usually scatter", "chemical_potentials_against_the_elements_eV": {"Al": -1.63, "N": -1.63, "Pd": -0.47, "In": -0.78}, "cells": [{"contact_face": "(010)", "contact_strains_percent": [-2.4, -4.9], "area_angstrom2": 66.8, "formula": "Al72In36N72Pd57", "electron_barrier_eV": 2.61, "hole_barrier_eV": 3.0, "interface_energy_J_per_m2": 2.11, "rough_electron_barrier_at_the_opposite_face_eV": 3.55, "k_mesh": [6, 2, 1], "largest_force_eV_per_angstrom": 0.033, "relaxation_settled": true, "thickest_mixed_layer_angstrom": 0.0, "contact_atoms": 93, "contact_atoms_over_3.6_angstrom_from_the_semiconductors": 73, "structure_from_the_learned_potential": {"lattice_angstrom": [[0.0, 5.38, 0.0], [-12.424, 0.0, 0.0], [-4.133, -0.77, 46.048]], "species": ["Pd", "Pd", "Pd", "Pd", "Pd", "Pd", "In", "In", "In", "Pd", "In", "In", "In", "N", "N", "N", "N", "N", "N", "N", "N", "Al", "Al", "Al", "Al", "Al", "Al", "Al", "Al", "N", "N", "N", "N", "N", "N", "N", "N", "Al", "Al", "Al", "Al", "Al", "Al", "Al", "Al", "N", "N", "N", "N", "N", "N", "N", "N", "Al", "Al", "Al", "Al", "Al", "Al", "Al", "Al", "N", "N", "N", "N", "N", "N", "N", "N", "Al", "Al", "Al", "Al", "Al", "Al", "Al", "Al", "N", "N", "N", "N", "N", "N", "N", "N", "Al", "Al", "Al", "Al", "Al", "Al", "Al", "Al", "N", "N", "N", "N", "N", "N", "N", "N", "Al", "Al", "Al", "Al", "Al", "Al", "Al", "Al", "N", "N", "N", "N", "N", "N", "N", "N", "Al", "Al", "Al", "Al", "Al", "Al", "Al", "Al", "N", "N", "N", "N", "N", "N", "N", "N", "Al", "Al", "Al", "Al", "Al", "Al", "Al", "Al", "N", "N", "N", "N", "N", "N", "N", "N", "Al", "Al", "Al", "Al", "Al", "Al", "Al", "Al", "Pd", "Pd", "Pd", "Pd", "Pd", "Pd", "Pd", "Pd", "In", "In", "In", "In", "In", "In", "Pd", "Pd", "Pd", "Pd", "Pd", "Pd", "In", "In", "In", "Pd", "Pd", "Pd", "Pd", "Pd", "Pd", "In", "In", "In", "Pd", "Pd", "Pd", "Pd", "Pd", "Pd", "In", "In", "In", "Pd", "Pd", "Pd", "In", "In", "In", "Pd", "Pd", "Pd", "Pd", "Pd", "Pd", "In", "In", "In", "Pd", "Pd", "Pd", "Pd", "Pd", "Pd", "In", "In", "In", "Pd", "Pd", "Pd", "In", "In", "In", "Pd", "Pd", "Pd", "Pd", "Pd", "Pd", "In", "In", "In"], "cartesian_positions_angstrom": [[-3.103, 4.061, -14.768], [-7.244, 4.257, -14.533], [-11.396, 4.254, -14.534], [-9.32, 2.434, -13.936], [-5.157, 2.521, -13.627], [-1.061, 2.514, -13.623], [-9.321, 5.287, -12.821], [-0.5, 5.35, -12.538], [-5.715, 5.355, -12.539], [-3.109, 0.406, -12.488], [-11.25, 2.671, -12.256], [-7.39, 2.67, -12.256], [-3.11, 3.124, -11.924], [-9.319, 5.362, -10.404], [-0.029, 5.372, -10.304], [-6.186, 5.373, -10.304], [-3.107, 5.362, -10.21], [-4.582, 2.702, -10.176], [-1.631, 2.701, -10.175], [-10.91, 2.679, -10.183], [-7.728, 2.679, -10.183], [-9.319, 1.76, -9.718], [-10.876, 4.514, -9.716], [-7.762, 4.514, -9.716], [-0.081, 1.781, -9.664], [-6.132, 1.781, -9.662], [-4.654, 4.48, -9.625], [-1.56, 4.479, -9.624], [-3.106, 1.734, -9.545], [-9.317, 1.785, -7.813], [-10.866, 4.496, -7.807], [-7.769, 4.497, -7.806], [-0.011, 1.785, -7.768], [-6.202, 1.785, -7.767], [-4.665, 4.487, -7.729], [-1.546, 4.487, -7.728], [-3.106, 1.771, -7.674], [-10.871, 2.692, -7.213], [-7.765, 2.692, -7.213], [-9.318, 0.004, -7.189], [-1.55, 2.688, -7.152], [-4.662, 2.688, -7.152], [-6.219, 0.001, -7.164], [-12.416, 0.001, -7.164], [-3.106, 5.362, -7.124], [-9.318, -0.001, -5.288], [-10.866, 2.692, -5.3], [-6.22, 5.379, -5.269], [-7.769, 2.692, -5.3], [-3.106, 5.369, -5.24], [-4.665, 2.69, -5.258], [0.008, -0.001, -5.269], [-1.547, 2.689, -5.258], [-10.867, 4.48, -4.684], [0.007, 1.794, -4.682], [-7.769, 4.48, -4.684], [-9.318, 1.794, -4.692], [-4.665, 4.481, -4.672], [-6.219, 1.794, -4.682], [-1.547, 4.481, -4.672], [-3.106, 1.792, -4.677], [-10.871, 4.483, -2.781], [0.0, 1.793, -2.781], [-7.765, 4.483, -2.781], [-9.318, 1.793, -2.781], [-4.659, 4.483, -2.781], [-6.212, 1.793, -2.781], [-1.553, 4.483, -2.781], [-3.106, 1.793, -2.781], [-9.318, 0.0, -2.193], [-10.871, 2.69, -2.193], [-6.212, 5.38, -2.193], [-7.765, 2.69, -2.193], [-3.106, 5.38, -2.193], [-4.659, 2.69, -2.193], [0.0, 0.0, -2.193], [-1.553, 2.69, -2.193], [-9.318, 0.0, -0.294], [-10.871, 2.69, -0.294], [-6.212, 5.38, -0.294], [-7.765, 2.69, -0.294], [-3.106, 5.38, -0.294], [-4.659, 2.69, -0.294], [0.0, 0.0, -0.294], [-1.553, 2.69, -0.294], [-10.871, 4.483, 0.294], [0.0, 1.793, 0.294], [-7.765, 4.483, 0.294], [-9.318, 1.793, 0.294], [-4.659, 4.483, 0.294], [-6.212, 1.793, 0.294], [-1.553, 4.483, 0.294], [-3.106, 1.793, 0.294], [-10.871, 4.483, 2.193], [0.0, 1.793, 2.193], [-7.765, 4.483, 2.193], [-9.318, 1.793, 2.193], [-4.659, 4.483, 2.193], [-6.212, 1.793, 2.193], [-1.553, 4.483, 2.193], [-3.106, 1.793, 2.193], [-9.318, 0.0, 2.781], [-10.871, 2.69, 2.781], [-6.212, 5.38, 2.781], [-7.765, 2.69, 2.781], [-3.106, 5.38, 2.781], [-4.659, 2.69, 2.781], [0.0, 0.0, 2.781], [-1.553, 2.69, 2.781], [-9.318, -0.001, 4.69], [-10.87, 2.69, 4.688], [-6.211, 5.379, 4.691], [-7.765, 2.691, 4.688], [-3.106, 5.381, 4.687], [-4.658, 2.692, 4.69], [-0.001, -0.0, 4.691], [-1.554, 2.691, 4.69], [-10.872, 4.483, 5.262], [-0.002, 1.795, 5.261], [-7.764, 4.483, 5.263], [-9.317, 1.793, 5.26], [-4.655, 4.485, 5.268], [-6.21, 1.795, 5.261], [-1.557, 4.484, 5.268], [-3.106, 1.792, 5.266], [-0.002, 1.798, 7.172], [-6.208, 1.799, 7.172], [-9.317, 1.792, 7.174], [-10.87, 4.483, 7.18], [-3.105, 1.788, 7.179], [-7.764, 4.483, 7.182], [-1.556, 4.489, 7.185], [-4.654, 4.489, 7.185], [-12.424, 0.009, 7.734], [-9.318, 5.381, 7.731], [-6.21, 0.009, 7.735], [-10.871, 2.685, 7.737], [-7.763, 2.684, 7.737], [-4.653, 2.692, 7.743], [-1.558, 2.692, 7.744], [-3.105, 0.004, 7.77], [-4.643, 2.698, 9.66], [-1.571, 2.697, 9.661], [-10.87, 2.683, 9.662], [-12.408, 0.012, 9.662], [-7.764, 2.685, 9.663], [-6.228, 0.012, 9.664], [-9.32, 5.38, 9.678], [-3.105, 5.374, 9.721], [-7.744, 4.461, 10.234], [-10.895, 4.459, 10.239], [-1.529, 4.489, 10.263], [-4.682, 4.49, 10.263], [-0.013, 1.816, 10.298], [-6.199, 1.817, 10.301], [-9.316, 1.804, 10.32], [-3.108, 1.795, 10.324], [-9.322, 5.096, 12.158], [-5.431, 0.575, 12.421], [-0.74, 0.578, 12.429], [-0.823, 3.254, 12.471], [-5.356, 3.25, 12.477], [-10.712, 2.156, 12.518], [-7.888, 2.13, 12.525], [-3.088, 1.882, 12.894], [-3.09, 4.604, 13.307], [-7.286, 4.606, 13.726], [-11.331, 4.6, 13.755], [-9.307, 1.631, 14.837], [-5.18, 1.741, 14.9], [-1.008, 1.743, 14.906], [-5.066, 4.426, 15.274], [-1.128, 4.427, 15.284], [-9.299, 4.299, 15.423], [-11.386, 0.638, 16.381], [-3.096, 0.702, 16.396], [-7.222, 0.639, 16.38], [-11.419, 3.354, 16.845], [-3.097, 3.391, 16.844], [-7.188, 3.353, 16.841], [-1.032, 1.998, 17.942], [-5.157, 1.998, 17.946], [-9.304, 1.998, 17.881], [-1.028, 4.699, 18.156], [-5.161, 4.699, 18.152], [-9.306, 4.693, 18.186], [-11.374, 0.696, 19.252], [-3.095, 0.689, 19.268], [-7.24, 0.695, 19.252], [-11.377, 3.306, 19.654], [-3.094, 3.303, 19.662], [-7.238, 3.306, 19.652], [-1.021, 1.683, 20.92], [-5.168, 1.685, 20.925], [-9.307, 1.683, 20.91], [-1.022, 4.384, 20.968], [-5.17, 4.385, 20.961], [-9.307, 4.384, 20.973], [-11.378, 0.073, 22.278], [-3.097, 0.07, 22.275], [-7.237, 0.073, 22.276], [-11.375, 2.697, 22.59], [-3.097, 2.695, 22.59], [-7.238, 2.696, 22.588], [-1.026, 4.054, 23.814], [-5.17, 4.055, 23.8], [-9.306, 4.056, 23.806], [-1.026, 1.364, 23.87], [-5.169, 1.364, 23.886], [-9.306, 1.365, 23.883], [-11.382, 0.003, 25.1], [-3.094, 0.003, 25.1], [-7.237, 0.002, 25.105], [-11.369, 2.76, 25.415], [-3.106, 2.761, 25.414], [-7.237, 2.758, 25.417], [-1.024, 4.358, 26.802], [-5.162, 4.37, 26.755], [-9.311, 4.369, 26.756], [-1.026, 1.693, 26.684], [-5.172, 1.691, 26.73], [-9.302, 1.69, 26.729], [-11.379, 0.615, 28.007], [-3.096, 0.616, 28.008], [-7.237, 0.613, 28.067], [-11.369, 3.394, 28.5], [-3.107, 3.394, 28.5], [-7.237, 3.387, 28.419], [-1.026, 2.011, 29.426], [-5.208, 1.994, 29.53], [-9.268, 1.994, 29.527], [-1.027, 4.698, 29.852], [-5.183, 4.673, 29.741], [-9.295, 4.672, 29.74], [-11.3, 0.731, 30.793], [-3.178, 0.728, 30.794], [-7.24, 0.59, 30.97]]}, "structure_relaxed_in_r2scan": {"lattice_angstrom": [[0.0, 5.38, 0.0], [-12.424, 0.0, 0.0], [-4.135, -0.747, 46.042]], "species": ["Pd", "Pd", "Pd", "Pd", "Pd", "Pd", "In", "In", "In", "Pd", "In", "In", "In", "N", "N", "N", "N", "N", "N", "N", "N", "Al", "Al", "Al", "Al", "Al", "Al", "Al", "Al", "N", "N", "N", "N", "N", "N", "N", "N", "Al", "Al", "Al", "Al", "Al", "Al", "Al", "Al", "N", "N", "N", "N", "N", "N", "N", "N", "Al", "Al", "Al", "Al", "Al", "Al", "Al", "Al", "N", "N", "N", "N", "N", "N", "N", "N", "Al", "Al", "Al", "Al", "Al", "Al", "Al", "Al", "N", "N", "N", "N", "N", "N", "N", "N", "Al", "Al", "Al", "Al", "Al", "Al", "Al", "Al", "N", "N", "N", "N", "N", "N", "N", "N", "Al", "Al", "Al", "Al", "Al", "Al", "Al", "Al", "N", "N", "N", "N", "N", "N", "N", "N", "Al", "Al", "Al", "Al", "Al", "Al", "Al", "Al", "N", "N", "N", "N", "N", "N", "N", "N", "Al", "Al", "Al", "Al", "Al", "Al", "Al", "Al", "N", "N", "N", "N", "N", "N", "N", "N", "Al", "Al", "Al", "Al", "Al", "Al", "Al", "Al", "Pd", "Pd", "Pd", "Pd", "Pd", "Pd", "Pd", "Pd", "In", "In", "In", "In", "In", "In", "Pd", "Pd", "Pd", "Pd", "Pd", "Pd", "In", "In", "In", "Pd", "Pd", "Pd", "Pd", "Pd", "Pd", "In", "In", "In", "Pd", "Pd", "Pd", "Pd", "Pd", "Pd", "In", "In", "In", "Pd", "Pd", "Pd", "In", "In", "In", "Pd", "Pd", "Pd", "Pd", "Pd", "Pd", "In", "In", "In", "Pd", "Pd", "Pd", "Pd", "Pd", "Pd", "In", "In", "In", "Pd", "Pd", "Pd", "In", "In", "In", "Pd", "Pd", "Pd", "Pd", "Pd", "Pd", "In", "In", "In"], "cartesian_positions_angstrom": [[-3.103, 4.02, -14.807], [-7.26, 4.231, -14.565], [-11.377, 4.229, -14.567], [-9.317, 2.33, -13.962], [-5.153, 2.512, -13.647], [-1.057, 2.509, -13.646], [-9.32, 5.254, -12.794], [-0.476, 5.359, -12.534], [-5.736, 5.361, -12.534], [-3.106, 0.3, -12.492], [-11.234, 2.702, -12.279], [-7.399, 2.701, -12.278], [-3.106, 3.032, -11.933], [-9.318, 5.359, -10.372], [-0.033, 5.376, -10.28], [-6.18, 5.376, -10.28], [-3.106, 5.382, -10.185], [-4.576, 2.707, -10.156], [-1.636, 2.707, -10.156], [-10.912, 2.683, -10.195], [-7.724, 2.683, -10.195], [-9.318, 1.765, -9.729], [-10.88, 4.514, -9.712], [-7.756, 4.514, -9.712], [-0.08, 1.786, -9.671], [-6.132, 1.786, -9.67], [-4.647, 4.487, -9.627], [-1.566, 4.487, -9.627], [-3.106, 1.741, -9.526], [-9.318, 1.788, -7.81], [-10.868, 4.495, -7.795], [-7.767, 4.495, -7.795], [-0.008, 1.79, -7.762], [-6.204, 1.79, -7.762], [-4.663, 4.49, -7.718], [-1.549, 4.49, -7.718], [-3.106, 1.775, -7.655], [-10.87, 2.693, -7.212], [-7.766, 2.693, -7.212], [-9.318, 0.004, -7.194], [-1.547, 2.692, -7.152], [-4.665, 2.692, -7.152], [-6.218, 0.004, -7.168], [-12.418, 0.004, -7.168], [-3.106, 5.364, -7.122], [-9.318, 0.003, -5.286], [-10.866, 2.693, -5.293], [-6.221, 5.381, -5.266], [-7.77, 2.693, -5.293], [-3.106, 5.37, -5.234], [-4.667, 2.69, -5.252], [0.009, 0.002, -5.266], [-1.545, 2.69, -5.252], [-10.866, 4.482, -4.689], [0.008, 1.795, -4.685], [-7.769, 4.482, -4.689], [-9.318, 1.796, -4.694], [-4.666, 4.482, -4.676], [-6.22, 1.795, -4.685], [-1.546, 4.482, -4.676], [-3.106, 1.794, -4.682], [-10.871, 4.483, -2.781], [0.0, 1.793, -2.781], [-7.765, 4.483, -2.781], [-9.318, 1.793, -2.781], [-4.659, 4.483, -2.781], [-6.212, 1.793, -2.781], [-1.553, 4.483, -2.781], [-3.106, 1.793, -2.781], [-9.318, 0.0, -2.193], [-10.871, 2.69, -2.193], [-6.212, 5.38, -2.193], [-7.765, 2.69, -2.193], [-3.106, 5.38, -2.193], [-4.659, 2.69, -2.193], [0.0, 0.0, -2.193], [-1.553, 2.69, -2.193], [-9.318, 0.0, -0.294], [-10.871, 2.69, -0.294], [-6.212, 5.38, -0.294], [-7.765, 2.69, -0.294], [-3.106, 5.38, -0.294], [-4.659, 2.69, -0.294], [0.0, 0.0, -0.294], [-1.553, 2.69, -0.294], [-10.871, 4.483, 0.294], [0.0, 1.793, 0.294], [-7.765, 4.483, 0.294], [-9.318, 1.793, 0.294], [-4.659, 4.483, 0.294], [-6.212, 1.793, 0.294], [-1.553, 4.483, 0.294], [-3.106, 1.793, 0.294], [-10.871, 4.483, 2.193], [0.0, 1.793, 2.193], [-7.765, 4.483, 2.193], [-9.318, 1.793, 2.193], [-4.659, 4.483, 2.193], [-6.212, 1.793, 2.193], [-1.553, 4.483, 2.193], [-3.106, 1.793, 2.193], [-9.318, 0.0, 2.781], [-10.871, 2.69, 2.781], [-6.212, 5.38, 2.781], [-7.765, 2.69, 2.781], [-3.106, 5.38, 2.781], [-4.659, 2.69, 2.781], [0.0, 0.0, 2.781], [-1.553, 2.69, 2.781], [-9.318, -0.0, 4.684], [-10.871, 2.691, 4.684], [-6.21, 5.381, 4.687], [-7.764, 2.691, 4.684], [-3.106, 5.382, 4.684], [-4.655, 2.693, 4.685], [-0.002, 0.001, 4.687], [-1.556, 2.693, 4.685], [-10.872, 4.484, 5.265], [-0.004, 1.798, 5.266], [-7.763, 4.484, 5.265], [-9.317, 1.794, 5.262], [-4.653, 4.486, 5.274], [-6.207, 1.798, 5.265], [-1.558, 4.486, 5.275], [-3.106, 1.792, 5.276], [-0.005, 1.802, 7.166], [-6.206, 1.802, 7.166], [-9.317, 1.79, 7.167], [-10.87, 4.484, 7.173], [-3.105, 1.791, 7.181], [-7.765, 4.484, 7.173], [-1.558, 4.489, 7.182], [-4.653, 4.489, 7.181], [-12.427, 0.012, 7.743], [-9.317, 5.381, 7.743], [-6.207, 0.012, 7.743], [-10.872, 2.684, 7.748], [-7.762, 2.684, 7.748], [-4.652, 2.694, 7.769], [-1.559, 2.694, 7.769], [-3.105, 0.006, 7.794], [-4.644, 2.697, 9.671], [-1.566, 2.696, 9.672], [-10.869, 2.687, 9.651], [-12.408, 0.017, 9.644], [-7.764, 2.688, 9.652], [-6.227, 0.018, 9.642], [-9.317, 5.384, 9.667], [-3.104, 5.376, 9.72], [-7.736, 4.466, 10.218], [-10.898, 4.464, 10.22], [-1.522, 4.495, 10.287], [-4.688, 4.496, 10.287], [-0.005, 1.814, 10.322], [-6.204, 1.812, 10.324], [-9.315, 1.81, 10.334], [-3.106, 1.795, 10.361], [-9.324, 5.079, 12.131], [-5.411, 0.555, 12.444], [-0.77, 0.559, 12.445], [-0.835, 3.24, 12.501], [-5.354, 3.234, 12.5], [-10.725, 2.129, 12.554], [-7.879, 2.102, 12.556], [-3.093, 1.852, 12.919], [-3.094, 4.581, 13.311], [-7.302, 4.604, 13.699], [-11.322, 4.605, 13.724], [-9.308, 1.625, 14.852], [-5.19, 1.75, 14.91], [-1.004, 1.749, 14.914], [-5.099, 4.442, 15.296], [-1.101, 4.44, 15.305], [-9.303, 4.296, 15.434], [-11.383, 0.647, 16.378], [-3.1, 0.717, 16.395], [-7.231, 0.648, 16.378], [-11.426, 3.362, 16.816], [-3.1, 3.4, 16.79], [-7.187, 3.36, 16.814], [-1.038, 2.006, 17.945], [-5.156, 2.007, 17.949], [-9.308, 2.001, 17.873], [-1.039, 4.688, 18.173], [-5.156, 4.69, 18.169], [-9.307, 4.673, 18.209], [-11.378, 0.689, 19.228], [-3.096, 0.688, 19.253], [-7.24, 0.689, 19.229], [-11.383, 3.292, 19.642], [-3.096, 3.293, 19.65], [-7.235, 3.291, 19.64], [-1.022, 1.663, 20.927], [-5.174, 1.665, 20.926], [-9.308, 1.657, 20.898], [-1.022, 4.366, 20.951], [-5.174, 4.367, 20.946], [-9.307, 4.358, 20.958], [-11.372, 0.051, 22.26], [-3.101, 0.052, 22.251], [-7.241, 0.052, 22.262], [-11.373, 2.676, 22.561], [-3.099, 2.677, 22.566], [-7.242, 2.675, 22.564], [-1.025, 4.054, 23.773], [-5.171, 4.051, 23.77], [-9.307, 4.05, 23.782], [-1.027, 1.363, 23.859], [-5.17, 1.358, 23.872], [-9.306, 1.357, 23.868], [-11.387, -0.016, 25.085], [-3.09, -0.016, 25.081], [-7.239, -0.014, 25.091], [-11.376, 2.744, 25.381], [-3.102, 2.745, 25.386], [-7.238, 2.741, 25.393], [-1.026, 4.334, 26.772], [-5.161, 4.36, 26.728], [-9.318, 4.358, 26.736], [-1.026, 1.674, 26.665], [-5.165, 1.686, 26.7], [-9.313, 1.685, 26.698], [-11.378, 0.599, 27.985], [-3.1, 0.602, 27.982], [-7.239, 0.615, 28.036], [-11.368, 3.387, 28.5], [-3.111, 3.39, 28.5], [-7.239, 3.386, 28.375], [-1.027, 1.997, 29.39], [-5.232, 1.992, 29.489], [-9.246, 1.991, 29.487], [-1.027, 4.709, 29.829], [-5.2, 4.681, 29.688], [-9.279, 4.68, 29.692], [-11.271, 0.729, 30.774], [-3.208, 0.728, 30.772], [-7.239, 0.57, 30.994]]}}], "notes_on_the_results": {"notes": ["the search could add or remove atoms at the chemical potentials given, as if from a reservoir, and the interface energy includes what that gained; had the two crystals been their only source, with pure elements left over, the same cells would give 2.28 J/m², or less if those elements reacted in turn"]}, "run_times": ["structure search with the learned potential PET-MAD (237 atoms): 1,765 s on 16 vCPUs (Intel Xeon).", "r²SCAN relaxation in our DFT code (237 atoms): 1,259 s on 16 vCPUs (Intel Xeon).", "r²SCAN single point in our DFT code (237 atoms): 3,480 s on 16 vCPUs (AMD EPYC)."]}